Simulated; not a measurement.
{"formula": "ZrAuAl", "space_group": "P-62m", "property": "electric field gradients and quadrupole couplings", "method": {"name": "r²SCAN", "program": "dft", "known_error": "These runs use's own PAW data, which differ from the ground state's."}, "notes": ["The gradients are for atoms at rest. Vzz is the tensor's principal value of largest size. A coupling is the size of eQVzz/h, for the isotope's tabulated quadrupole moment Q (Stone, IAEA, INDC(NDS)-0833, 2021). A site's number counts its element's sites in the structure's order.", "Spin–orbit coupling is left out, which can move the gradients at and beside Au. In our tests it moved some heavy elements' by next to nothing, and Bi's in Bi₂Se₃ by over half."], "caution": "Some of these results are doubtful; see the notes after them.", "values": {"sites": {"Zr": {"Vzz_1e21_V_per_m2": -7.46, "asymmetry": 0.98, "isotope": "91Zr", "quadrupole_coupling_size_MHz": 31.7, "highest_NQR_line_MHz": 8.43}, "Au1": {"Vzz_1e21_V_per_m2": -3.21, "asymmetry": 0.0, "Vzz_axis": "along c", "isotope": "197Au", "quadrupole_coupling_size_MHz": 42.4, "highest_NQR_line_MHz": 21.2}, "Au2": {"Vzz_1e21_V_per_m2": -19.0, "asymmetry": 0.0, "Vzz_axis": "along c", "isotope": "197Au", "quadrupole_coupling_size_MHz": 251, "highest_NQR_line_MHz": 125}, "Al": {"Vzz_1e21_V_per_m2": -0.92, "asymmetry": 0.42, "isotope": "27Al", "quadrupole_coupling_size_MHz": 3.27, "highest_NQR_line_MHz": 0.951}}}, "structure": {"cell": {"a": 6.834, "c": 4.129}, "sites": [["Zr", "3f", 0.4169, 0, 0], ["Au", "1a", 0, 0, 0], ["Au", "2d", "1/3", "2/3", 0.5], ["Al", "3g", 0.7504, 0, 0.5]], "relaxed_in": "r²SCAN", "starting_structure": "a calculated one from the Open Quantum Materials Database"}, "ground_state": {"method": "r²SCAN", "program": "dft", "energy_above_hull_meV_per_atom": 0, "magnetic_order": "none"}, "notes_on_the_results": {"notes": ["By Löwdin's projections in the DFT code, Au1's d orbitals hold 9.46 electrons, and dxy + dx²−y² − (dxz + dyz)/2 − dz² is 0.00, with z along the axis of Vzz; Au2's d orbitals hold 9.45 electrons, and dxy + dx²−y² − (dxz + dyz)/2 − dz² is +0.01, with z along the axis of Vzz. These counts move charge from anions to cations, so they compare only between sites with like neighbours, and to about 0.03 electron. A positive imbalance makes Vzz more positive, but uneven p orbitals, which aren't counted, often outweigh it.", "The gradient at Au1 and Au2 is less sure than the known error says. Those of linear gold(I) were 11 to 38% too small, and those of square-planar gold(III) up to 1.9 mm/s off, most of all where the measured one is near zero.", "At Zr and Al, a coarser mesh of k-points may change the gradient by up to a quarter, or by 0.04 × 10²¹ V/m² where it is small.", "Where the asymmetry is near 1, Vzz's sign and axis say little."]}, "run_times": {"this_property": ["r²SCAN single point with electric field gradients (9 atoms, 2,880 k-points): 32 s on 4 vCPUs (AMD EPYC).", "r²SCAN single point with electric field gradients on a coarser k-mesh as a check (9 atoms, 1,600 k-points): 56 s on 4 vCPUs (Intel Xeon).", "r²SCAN single point (9 atoms, 768 k-points): 35 s on 4 vCPUs (Intel Xeon).", "Together these used 8.2 vCPU-minutes."]}}